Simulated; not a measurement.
{"formula": "La2Ir3Al", "space_group": "R-3m", "property": "orbital make-up of the electronic states", "method": {"name": "r²SCAN, with Löwdin's projections of the states", "program": "our DFT code", "known_error": "In our tests on 61 crystals, our DFT code and VASP agreed within 0.05 eV on a centre and 1 point on a share nine times in ten, but another choice of orbitals often changes a share by 10 to 60% of itself, and typically moves a centre by 0.1 eV, or by 0.3 for an early metal's d and 0.7 for a metal's p."}, "notes": ["Our DFT code projects the states on free atoms' orbitals, made orthogonal by Löwdin's method, and our own script averages over energy, so counts and shares are approximate.", "A shell's centre is the mean energy of the middle 80% of its filled states, over all its element's atoms, and its marks are the means around their 10% and 90% points. Its count includes its share of the bonds, so a formally empty shell has one too.", "Energies are from the Fermi level, and states are counted down to −12 eV, or −17 for La 5d and Al 3p. A shell may have gaps between its marks, so its centre is a mean and needn't be a level. Weight in a distant band can pull a mark far out, and the centre too.", "Densities of states are of both spins, and are converged to about 5%, except beside narrow peaks and in dips. Those at the Fermi level are averaged over about 0.1 eV, so beside a steep edge they take in its tail.", "The rest of the states lies in shells that aren't named, such as most elements' outer s, or in no orbital, as between the atoms. Most metals' empty p shells aren't projected on, so their neighbours' counts and shares take in part of that weight.", "The d shell of La is wide enough to take in part of the neighbours' states, so its weight in the filled states and at the Fermi level can be too high.", "The f shell of La is empty in the free atom, so its count is mixed in from other states, and its weight in the filled states and at the Fermi level depends much on the projection.", "These states are calculated without spin–orbit coupling, which would split Ir 5d."], "structure": {"cell": {"a": 5.746, "c": 12.072}, "sites": [["La", "6c", 0, 0, 0.3704], ["Ir", "9d", 0.5, 0, 0.5], ["Al", "3a", 0, 0, 0]], "relaxed_in": "r²SCAN", "starting_structure": "a calculated one from the Alexandria database"}, "values": {"filled_shells": {"La 5d": {"electrons_per_atom": 2.3, "centre_eV": -3.01, "lower_mark_eV": -5.8, "upper_mark_eV": -0.7}, "La 4f": {"electrons_per_atom": 0.3, "centre_eV": -2.13, "lower_mark_eV": -4.1, "upper_mark_eV": -0.5}, "Ir 5d": {"electrons_per_atom": 8.0, "centre_eV": -2.63, "lower_mark_eV": -4.4, "upper_mark_eV": -1.0}, "Al 3p": {"electrons_per_atom": 2.1, "centre_eV": -3.39, "lower_mark_eV": -6.0, "upper_mark_eV": -0.8}}, "states_at_the_fermi_level_per_eV_per_atom": 0.34, "mean_states_per_eV_per_atom_in_ranges_from_the_fermi_level": {"−1.5 to 0 eV": 0.8, "−0.3 to 0 eV": 0.48, "0 to 0.3 eV": 0.42, "0 to 1.5 eV": 0.55}, "shares_at_the_fermi_level_percent": {"Ir 5d": 37, "La 5d": 30, "Al 3p": 10, "La 4f": 5, "the rest": 18}, "states_at_the_fermi_level_per_eV_per_atom_of_its_element": {"La 5d": 0.31, "La 4f": 0.053, "Ir 5d": 0.25, "Al 3p": 0.2}}, "ground_state": {"method": "r²SCAN", "program": "our DFT code", "energy_above_hull_meV_per_atom": 13, "magnetic_order": "none"}, "notes_on_the_results": {"notes": ["Within 1.5 eV of the Fermi level the density of states, per eV and atom and averaged over about 0.1 eV, is highest (1.54) at −1.20 eV. Within 1.5 eV of the Fermi level it is lowest (0.32) at +0.05 eV."]}, "run_times": {"this_property": ["Our DFT code, r²SCAN single point with density of states (6 atoms, 8×8×8 k-mesh, 14×14×14 k-mesh for the density of states): 13 s on 16 vCPUs (AMD EPYC)."]}}